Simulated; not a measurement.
{"formula": "Rh3Zn2Ge", "space_group": "P-3m1", "property": "orbital make-up of the electronic states", "method": {"name": "r²SCAN, with Löwdin's projections of the states", "program": "our DFT code", "known_error": "In our tests on 61 crystals, our DFT code and VASP agreed within 0.05 eV on a centre and 1 point on a share nine times in ten, but another choice of orbitals often changes a share by 10 to 60% of itself, and typically moves a centre by 0.1 eV, or by 0.3 for an early metal's d and 0.7 for a metal's p."}, "notes": ["Our DFT code projects the states on free atoms' orbitals, made orthogonal by Löwdin's method, and our own script averages over energy, so counts and shares are approximate.", "A shell's centre is the mean energy of the middle 80% of its filled states, over all its element's atoms, and its marks are the means around their 10% and 90% points. Its count includes its share of the bonds, so a formally empty shell has one too.", "In our tests against measurement (in arXiv:1505.05245 and arXiv:2007.11150), r²SCAN put the d states of Zn and Cd 1.6 to 3.2 eV too high.", "Energies are from the Fermi level, and states are counted down to −12 eV, or −17 for Zn 3d, Ge 4s and Ge 4p. A shell may have gaps between its marks, so its centre is a mean and needn't be a level. Weight in a distant band can pull a mark far out, and the centre too.", "Densities of states are of both spins, and are converged to about 5%, except beside narrow peaks and in dips. Those at the Fermi level are averaged over about 0.1 eV, so beside a steep edge they take in its tail.", "The rest of the states lies in shells that aren't named, such as most elements' outer s, or in no orbital, as between the atoms. Most metals' empty p shells aren't projected on, so their neighbours' counts and shares take in part of that weight."], "structure": {"cell": {"a": 4.224, "c": 5.182}, "sites": [["Rh", "1a", 0, 0, 0], ["Rh", "2d", "1/3", "2/3", 0.3481], ["Zn", "2d", "1/3", "2/3", 0.8522], ["Ge", "1b", 0, 0, 0.5]], "relaxed_in": "r²SCAN", "starting_structure": "a guess, made by putting other elements into another crystal's structure, and relaxing or resizing it with learned potentials"}, "values": {"filled_shells": {"Rh 4d": {"electrons_per_atom": 8.6, "centre_eV": -2.66, "lower_mark_eV": -5.5, "upper_mark_eV": -1.1}, "Zn 3d": {"electrons_per_atom": 10.0, "centre_eV": -7.33, "lower_mark_eV": -7.7, "upper_mark_eV": -6.3}, "Ge 4s": {"electrons_per_atom": 1.4, "centre_eV": -9.97, "lower_mark_eV": -11.1, "upper_mark_eV": -5.1}, "Ge 4p": {"electrons_per_atom": 2.9, "centre_eV": -4.7, "lower_mark_eV": -7.3, "upper_mark_eV": -1.8}}, "states_at_the_fermi_level_per_eV_per_atom": 0.22, "mean_states_per_eV_per_atom_in_ranges_from_the_fermi_level": {"−1.5 to 0 eV": 0.76, "−0.3 to 0 eV": 0.24, "0 to 0.3 eV": 0.17, "0 to 1.5 eV": 0.38}, "shares_at_the_fermi_level_percent": {"Rh 4d": 78, "Ge 4p": 7, "Ge 4s": 2, "Zn 3d": 1, "the rest": 12}, "states_at_the_fermi_level_per_eV_per_atom_of_its_element": {"Rh 4d": 0.34, "Zn 3d": 0.008, "Ge 4s": 0.025, "Ge 4p": 0.091}}, "ground_state": {"method": "r²SCAN", "program": "our DFT code", "energy_above_hull_meV_per_atom": 0, "magnetic_order": "none"}, "notes_on_the_results": {"notes": ["Within 1.5 eV of the Fermi level the density of states, per eV and atom and averaged over about 0.1 eV, is highest (1.56) at −1.30 eV. It stays above half of that from −2.98 to −0.93 eV, which reaches beyond those 1.5 eV. Within 1.5 eV of the Fermi level it is lowest (0.15) at +0.20 eV."]}, "run_times": {"this_property": ["Our DFT code, r²SCAN single point with density of states (6 atoms, 700 k-points, 4,212-point k-mesh for the density of states): 11 s on 16 vCPUs (AMD EPYC)."]}}